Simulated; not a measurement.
{"formula": "MnCo2Al4", "space_group": "R-3m", "property": "optical response and colour of a metal", "method": {"name": "r²SCAN", "program": "dft", "known_error": "In our tests on 21 metals, its reflectance near 633 nm missed the measured one by 4 percentage points in the median, but by 19 to 28 in copper, TiN and AuAl₂, and in an earlier test by 38 in VN."}, "notes": ["The spectrum is that of independent particles, without local fields or spin–orbit coupling. The free electrons' damping isn't calculated, but taken as 0.1 eV. The transitions between bands are smeared by 0.1 eV, and their lifetimes, which would smooth peaks and dips, are left out.", "A reflectance is a flat surface's at normal incidence, and the colour is that of its mirror reflection in daylight. They and ε are means over polarisations. The film is free-standing and has that mean ε, and the sunlight is AM1.5G. The sphere is far smaller than the wavelength, and a value for a range is a mean over photon energy. The dip is the lowest clear local minimum from 390 to 750 nm, and its place is only rough.", "These are the figures of the magnetic order that is given, and can change much with that order. The plasma energy and colour can be far off if the moments are false.", "The lowest plasmon is taken as the first energy at which ε₁ rises through zero with an ε₂ under 2, or under 5 if that zero is sharp. The strongest peak of energy loss can lie far higher. Over 8 eV ε₁ often grazes zero, so the plasmon can be many eV wide, and another zero could have counted. Its energy hasn't been tested against measurement.", "The remaining notes are on the crystal's structure and ground state.", "r²SCAN puts the magnetic metals Cr, Fe and Co too low in energy beside many of their compounds, so one that has been made can seem unstable, most of all where that element is among its competing phases.", "r²SCAN can give a metal moments that are too large, or that the real one lacks, and can choose the wrong order."], "structure": {"cell": {"a": 4.072, "c": 19.347}, "sites": [["Mn", "3a", 0, 0, 0], ["Co", "6c", 0, 0, 0.2584], ["Al", "6c", 0, 0, 0.1326], ["Al", "6c", 0, 0, 0.3897]], "relaxed_in": "r²SCAN", "starting_structure": "a calculated one from the Alexandria database"}, "values": {"unscreened_plasma_energy_of_free_electrons_eV": 4.11, "least_unscreened_plasma_energy_over_polarisations_eV": 1.32, "polarisation_of_plasmon_and_onset": "across c", "lowest_plasmon_eV": 18.07, "interband_onset_eV": null, "reflectance_percent": {"450 nm": 38, "550 nm": 45, "633 nm": 52, "650 nm": 52}, "permittivity_at_633_nm": {"ε1": -1.6, "ε2": 17}, "dip_in_reflectance": {"wavelength_nm": 430, "reflectance_percent": 36}, "interband_ε2": {"0.5 eV": 25, "0.75 eV": 27, "1 eV": 23, "1.25 eV": 29, "1.5 eV": 23, "2 eV": 16, "3 eV": 10, "5 eV": 12}, "plasmonic_quality_−ε1/ε2_at_633_nm": 0.1, "colour_CIELAB": {"L*": 74, "a*": 3, "b*": 9, "C*": 10}, "sunlight_absorbed_by_an_opaque_piece_percent": 47, "daylight_through_a_10_nm_film_percent": 34, "width_of_hyperbolic_range_eV": 0.33, "absorption_of_a_small_sphere_in_water_um2_per_um3": {"400 to 700 nm": 17, "700 to 1350 nm": 6.4}, "mean_interband_ε2_from_800_to_2500_nm": 26}, "ground_state": {"method": "r²SCAN", "program": "dft", "energy_above_hull_meV_per_atom": 21, "magnetic_order": "antiferromagnetic"}, "notes_on_the_results": {"notes": ["The free electrons' plasma energy is 4.11 eV (4.9 across c and 1.3 along c). The plasmon is given for light polarised across c, where the crystal conducts best. That polarisation's ε₁ first rises through zero at 1.63 eV, but with an ε₂ of 16 that is too damped to count as a plasmon. The lowest zero that is sharp, or has little loss, is the plasmon at 18.07 eV.", "Up to 8 eV, the mean ε₂ of the transitions between bands has local peaks of 30 at 1.3 eV and 12 at 3.4 eV. For light polarised across c, the ε₂ of the transitions between bands is already over 1 at 0.3 eV, the lowest energy that is looked at, so no onset is given. A clear window, in which it stays under 1 just above the plasmon, is looked for only where the plasmon lies under 5 eV.", "At 633 nm, by axis, ε is −0.01 + 14i across c and −4.7 + 21i along c. Depending on the polarisation, it reflects 48% across c and 59% along c, a contrast of 11 points.", "The absorption of a small sphere of it in water has no strong, clear peak between 0.5 and 5 eV, but rises to 40 μm² per μm³ by 5 eV. The sphere's plasmon needs ε₁ near −3.5 and a small ε₂.", "From 0.31 eV to 0.64 eV the crystal is hyperbolic: ε₁ is negative for one polarisation and positive for another, and in both larger in size than ε₂. The loss matters least at 0.44 eV, where ε is −96 + 51i across c and 43 + 28i along c. Its lower end is set by the positive ε₁, and just beyond it ε is 31 + 32i along c. Its upper end is set by the positive ε₁, and just beyond it ε is 40 + 41i along c."]}, "run_times": {"this_property": ["r²SCAN single point with independent-particle optics (14 atoms, 675 k-points, 89 empty bands, spin-polarised): 11 min on 16 vCPUs (AMD EPYC)."]}}